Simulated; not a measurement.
{"formula": "MoO(PO4)", "space_group": "P4/n", "property": "magnetic ordering temperature, exchange couplings and magnons", "method": {"name": "r²SCAN+U+rVV10 (U = 2.7 eV on Mo) fit to collinear orders' energies, with a classical Monte Carlo", "program": "The DFT code and UppASD 6.0.2", "known_error": "On oxides and fluorides with a U it was mostly too low, and came within a quarter of the measured ordering temperature for 7 of 9 in our first test but only 1 of 11 in a second, where it gave 0.1 to 2 times the measured one, and it was far too high for a ferromagnetic iodide."}, "notes": ["These values belong to the calculated collinear order, which may well not be the real one, and another order would have others.", "The couplings are from the energies of collinear orders, with the relaxed crystal held. 14 runs were made, in cells of up to 28 atoms. The k-meshes have 27 to 54 points.", "The model leaves out anisotropy, which can hold a collinear order against a small gain.", "The Curie–Weiss temperature is much rougher than an ordering temperature, and can have the wrong sign where couplings compete.", "A coupling's neighbours are the number of such pairs that an atom of its first site has, on average.", "With the same couplings, quantum spins S would have mean-field and Curie–Weiss temperatures (S + 1)/S times as large as these classical ones.", "With a U the couplings and magnons may still be too strong. Classical spins order too low, which can hide that in the temperature.", "The remaining notes are on the crystal's structure and ground state.", "r²SCAN+U+rVV10 can choose the wrong magnetic order, or give one to a crystal that really has none.", "A U can give moments to a compound with one d electron that really has none, as it does the metal SrVO₃, and VO₂, whose ions really pair."], "caution": "Some of these results are doubtful; see the notes after them.", "structure": {"origin_choice": 2, "cell": {"a": 6.181, "c": 4.16}, "sites": [["Mo", "2c", 0.25, 0.25, 0.3081], ["P", "2a", 0.25, 0.75, 0], ["O", "2c", 0.25, 0.25, 0.713], ["O", "8g", 0.0578, 0.6863, 0.7879]], "relaxed_in": "r²SCAN+U+rVV10 (U = 2.7 eV on Mo)", "starting_structure": "a calculated one from the Materials Project"}, "values": {"curie_temperature_K": null, "mean_field_temperature_K": 8.2, "curie_weiss_temperature_K": 8.2, "model_keeps_the_order": false, "magnon_bandwidth_meV": null, "mean_spins_with_what_they_induce_μB": {"Mo": 1.0}, "chief_couplings": [{"pair": "Mo–Mo", "distance_Å": 4.16, "neighbours": 2, "J_meV": 0.03}, {"pair": "Mo–Mo", "distance_Å": 4.65, "neighbours": 4, "J_meV": -0.04}, {"pair": "Mo–Mo", "distance_Å": 5.07, "neighbours": 4, "J_meV": 0.1}, {"pair": "Mo–Mo", "distance_Å": 6.18, "neighbours": 4, "J_meV": 0.42}, {"pair": "Mo–Mo", "distance_Å": 7.45, "neighbours": 8, "J_meV": 0.02}]}, "measured": ["The measured magnetic order is antiferromagnetic, in a Néel pattern in layers that stack ferromagnetically, at 5 K, by neutron diffraction, on a single crystal (Yang et al., arXiv:1705.06433, 2017).", "The measured Néel temperature is 16.2 K, by neutron diffraction, on a single crystal (Yang et al., arXiv:1705.06433, 2017).", "The measured Weiss temperature is −6 ± 1 K, along c, from the magnetic susceptibility, on a single crystal (Yang et al., arXiv:1705.06433, 2017).", "The measured Weiss temperature is −4 ± 1 K, in the basal plane, from the magnetic susceptibility, on a single crystal (Yang et al., arXiv:1705.06433, 2017).", "A real order can be non-collinear, or repeat over a longer distance than any of the few arrangements that are calculated.", "A measured Weiss temperature is the intercept of a fit, and depends on the range that is fitted and on the crystal field as well as on the exchange.", "Measured: Curie-Weiss temperature -4 K (give or take 1, in the basal plane, from the magnetic susceptibility, on a single crystal).", "Measured: Curie-Weiss temperature -6 K (give or take 1, along c, from the magnetic susceptibility, on a single crystal)."], "ground_state": {"method": "r²SCAN+U+rVV10", "program": "dft", "energy_above_hull_meV_per_atom": 0, "magnetic_order": "ferromagnetic", "kind_of_order_is_decided_in_this_method": false}, "notes_on_the_results": {"notes": ["They are fitted to E = −Σ J e·e over pairs of unit vectors, so a positive J favours parallel spins. There are 5 couplings, out to 7.5 Å, which take in those of longer bonds. The fit has no separate term for one bond within that reach. The fit misses the energies by 0.02 meV per spin, where those energies span 1.9 meV per spin.", "All of one atom's couplings add up to: Mo +2.11 meV.", "Cooled in UppASD, the model ends in a spiral with a period of about 33 Å, under 0.01 meV per spin below this order. That gain is 0.3% of the cooled state's energy. In that state the Mo–Mo pairs at 4.65 Å that are parallel in this order have a mean cosine of +0.44, and the Mo–Mo pairs at 7.45 Å that are parallel in this order have a mean cosine of +0.71. The gain is under twice what the fit misses its own energies by, so it doesn't show which state is really lower.", "In a classical Monte Carlo (UppASD) the cooled state orders at 5.1 K, against 8.2 K in mean field. Since that state isn't the collinear order that was calculated, only the mean-field figure, which is nearly the same for both, is given as a value.", "The remaining notes are on the crystal's structure and ground state.", "One compound that might be among its lowest competing phases, Mo₂O(PO₄)(P₂O₇) (from the Materials Project, space group Pbcm, with 68 atoms in its primitive cell), went uncalculated, so the energy above the hull may be too low.", "The magnetic order is undecided, since the lowest states are too close to rank with confidence.", "The gap depends on the order: in r²SCAN+U+rVV10 and on the same k-points, another state, with opposed spins and no net moment, has a gap that is 0.25 eV wider.", "The gap in r²SCAN+U+rVV10 may be too narrow, but a U on Mo or W can also open a gap in a crystal that is really a metal."]}, "run_times": {"this_property": ["r²SCAN+U+rVV10 single point, 4 runs (spin-polarised): from 8 s (14 atoms, 54 k-points) to 26 s (28 atoms, 3×3×3 k-mesh) on 4 vCPUs (AMD EPYC), summing to 64 s.", "r²SCAN+U+rVV10 single point, 10 runs (28 atoms, spin-polarised): from 11 s (3×3×3 k-mesh) to 27 s (30 k-points) on 16 vCPUs (AMD EPYC), summing to 3.1 min.", "UppASD, classical Heisenberg Monte Carlo temperature scan with the model's ground state (2 spins and 22 couplings per cell, supercells of some thousands of spins): 43 s on 16 vCPUs (Intel Xeon).", "Together these used 65 vCPU-minutes."]}}